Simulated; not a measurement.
{"property": "how strain changes a point defect's energies", "host": "rock-salt TiC", "formula": "TiC", "defect": "Cu on a site of Ti", "symbol": "Cu_Ti", "method": "Plane-wave PAW DFT, in a supercell of 128 sites with 6×6×6 k-points, Methfessel–Paxton smearing of 0.2 eV and the defect's own symmetry, at 0 K and without vibrations, dispersion or spin–orbit coupling. It started on that site and was rattled and relaxed, and no other site was searched. PBEsol relaxed the atoms to 0.005 eV/Å without strain, and to 0.01 at each strain of the series. r²SCAN and RPBE each moved the atoms again, without strain. Each method has its own lattice and elastic constants, and its cutoff's middle is 390 eV in PBEsol, 450 eV in r²SCAN and 390 eV in RPBE. Each relaxed cell was searched for lower electronic states of that symmetry. A strained one starts from the unstrained structure and magnetic order, so another form may come lower under strain. Dipoles come from the stress less the perfect supercell's, averaged over the defect's own symmetry.", "known_error": "On about 4×4×4 k-points the main method (PBEsol, or RPBE in Fe, Co and Ni) missed 63 measured volumes of solutes and vacancies in elemental metals by just over 25% of their mean size on average, with every clear sign right, which narrowly fails a mark that was set beforehand. It was worst in iron and for both vacancies that were checked, whose contractions came out about twice the measured ones. No compound was checked. The series' departures from straight lines depend on the k-mesh, and are unsure.", "definitions": "Strain and stress are positive in tension. The conventional cell's a lies along x and its b in the plane of x and y, and tensors are listed as xx, yy, zz, yz, xz and xy. The elastic dipole is minus the formation energy's slope in the strain, with the atoms' chemical potentials fixed. The relaxation volume is that energy's slope in the pressure, where 1 Å³ is 6.24 meV/GPa. It's the crystal's change of volume at a fixed number of sites. An atom's listed neighbours are only its nearest, and may leave out bonds that are over about a tenth longer. Under biaxial strain the crystal is a film on the named plane with a free face, and under uniaxial stress a bar along the named direction with free sides, both by linear elasticity.", "notes": [], "host_crystal": {"space_group": "Fm-3m", "a_b_c_Å": {"PBEsol": [4.293, 4.293, 4.293], "r²SCAN": [4.327, 4.327, 4.327], "RPBE": [4.359, 4.359, 4.359]}, "volume_per_atom_Å3": {"PBEsol": 9.89, "r²SCAN": 10.13, "RPBE": 10.36}, "bulk_modulus_GPa": {"PBEsol": 268, "r²SCAN": 263, "RPBE": 238}, "elastic_constants_in_PBEsol_GPa": {"C11": 556, "C12": 124, "C44": 173}}, "structure_in_PBEsol": {"point_group_within_0.04_Å": "m-3m", "in_words": "One Cu has 6 C at 2.16 Å, and lies on a site of Ti, which in the perfect crystal has 6 neighbours at a mean 2.15 Å.", "nearest_atoms_Å": ["Cu 0.00 0.00 0.00", "C 2.16 0.00 0.00", "C 0.00 0.00 -2.16", "C 0.00 0.00 2.16", "C 0.00 -2.16 0.00", "C 0.00 2.16 0.00", "C -2.16 0.00 0.00"]}, "Bader_charges_and_volumes_in_PBEsol": "Cu +0.69 e and 9.2 Å³; the perfect host's C -1.66 e and 11.8 Å³; the perfect host's Ti +1.66 e and 8.0 Å³", "elastic_dipole_eV": {"PBEsol": [-1.4, -1.4, -1.4, 0.0, 0.0, 0.0], "r²SCAN": [-1.3, -1.3, -1.3, 0.0, 0.0, 0.0], "RPBE": [-0.6, -0.6, -0.6, 0.0, 0.0, 0.0]}, "relaxation_volume_Å3": {"PBEsol": -0.9, "r²SCAN": -0.8, "RPBE": -0.4}, "slopes_of_the_formation_energy": {"meV_per_%_of_biaxial_strain": {"(0 0 1)": {"PBEsol": 22, "r²SCAN": 20, "RPBE": 9}}, "meV_per_%_of_strain_under_uniaxial_stress": {"[1 0 0]": {"PBEsol": 9, "r²SCAN": 8, "RPBE": 3}}}, "agreement_of_the_methods": "Each of the defect's volumes and slopes has 3 methods. Of the 3 that aren't close to zero, they agree on every sign, and their range is a median 61% of the largest size.", "series_in_PBEsol": {"hydrostatic_pressure": {"volume_change_%": [-1.5, 0.0, 1.5], "pressure_GPa": [4.15, 0.0, -3.89], "defect": {"change_in_formation_energy_meV": [-24, 0, 19], "mean_distance_from_Cu_to_its_6_nearest_C_Å": [2.141, 2.156, 2.17]}}, "biaxial_strain_on_(0 0 1)": {"strain_%": [-2.0, -1.0, 0.0, 1.0, 2.0], "stress_GPa": [-14.02, -6.61, 0.0, 5.9, 11.16], "volume_change_per_unit_strain": 1.55, "defect": {"change_in_formation_energy_meV": [-116, -41, 0, 5, -21], "mean_distance_from_Cu_to_its_6_nearest_C_Å": [2.132, 2.143, 2.156, 2.171, 2.187]}}, "uniaxial_stress_along_[1 0 0]": {"strain_%": [-1.0, 0.0, 1.0], "stress_GPa": [-5.38, 0.0, 4.84], "volume_change_per_unit_strain": 0.64, "defect": {"change_in_formation_energy_meV": [-20, 0, -3], "mean_distance_from_Cu_to_its_6_nearest_C_Å": [2.15, 2.156, 2.162]}}}, "run_times": ["PBEsol relaxation, in the DFT code (128 atoms): 41 s on 32 vCPUs (AMD EPYC 9755).", "PBEsol relaxation and search for lower states of the perfect supercell, in the DFT code (128 atoms): 54 s on 32 vCPUs (AMD EPYC).", "PBEsol relaxation and search for lower states, in the DFT code (128 atoms): 324 s on 32 vCPUs (AMD EPYC 9755).", "PBEsol relaxations and searches for lower states under strain of the perfect supercell, in the DFT code, 3 runs (128 atoms): 163 to 793 s each on 32 vCPUs (AMD EPYC).", "PBEsol relaxations and searches for lower states under strain, in the DFT code, 3 runs (128 atoms): 314 to 892 s each on 32 vCPUs (AMD EPYC, Intel Xeon).", "r²SCAN relaxation and search for lower states of the perfect supercell, in the DFT code (128 atoms): 128 s on 32 vCPUs (AMD EPYC).", "r²SCAN relaxation and search for lower states, in the DFT code (128 atoms): 791 s on 32 vCPUs (Intel Xeon).", "RPBE relaxation and search for lower states of the perfect supercell, in the DFT code (128 atoms): 79 s on 32 vCPUs (AMD EPYC).", "RPBE relaxation and search for lower states, in the DFT code (128 atoms): 320 s on 32 vCPUs (AMD EPYC 9755)."]}